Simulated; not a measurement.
{"formula": "Na4HgP2", "space_group": "R-3m", "property": "point defect", "of": {"defect": "Li on Hg's site"}, "method": {"name": "HSE06 supercell at one k-point, with the atoms held where r²SCAN+rVV10 left them after a search in PBEsol, and corrected for its size", "program": "VASP 6.6.1, with our DFT code for the band gap and the permittivities, our DFT code for the step to the valence-band top, and pydefect 0.10.1 for the correction", "known_error": "Only two deep acceptors' levels were checked, which were 0.06 and 0.13 eV deeper than measured; it binds localised holes less deeply than our study in r²SCAN, by up to 2 eV in the widest gaps. Any check of this hybrid's levels against measurement, here or in the notes, used r²SCAN's step from the supercell's highest filled level to the valence-band top. None was repeated with the hybrid's own step, which is used here. That step is calculated in our DFT code, and is taken to be the same in VASP."}, "notes": ["Charges from +1 to −1 were calculated, in a supercell of 56 atoms whose images lie 9.9 Å apart. There, at one mean-value k-point, away from Γ, VASP relaxed six defect structures with PBEsol, and then, with r²SCAN+rVV10, the best at each charge that the defect held. A relaxation stops, often at its first step in the second functional, once it is predicted to gain under 4 meV more in the first or 8 meV in the second, and that gain is counted. One that runs out of steps may have up to 50 meV left. The size correction (after Kumagai and Oba) uses a static permittivity of 6.9 to 11.9 by axis.", "Only the nearest neighbours are listed, so longer bonds may be left out.", "The remaining notes are on the crystal's structure and ground state.", "Without spin–orbit coupling, a narrow gap in r²SCAN+rVV10 of a compound of Sb, Te, Hg or Tl can be too wide as well as too narrow."], "caution": "Some of these results are doubtful; see the notes after them.", "values": {"host_band_gap_eV": 1.58, "stable_charges": [0, -1], "further_charges_may_be_stable": true, "transition_levels": [{"charges": "0/-1", "above_valence_band_eV": null, "below_conduction_band_eV": null}]}, "structure": {"cell": {"a": 4.949, "c": 25.442}, "sites": [["Na", "6c", 0, 0, 0.2066], ["Na", "6c", 0, 0, 0.4019], ["Hg", "3a", 0, 0, 0], ["P", "6c", 0, 0, 0.0937]], "relaxed_in": "r²SCAN+rVV10", "starting_structure": "a measured one from the Crystallography Open Database"}, "ground_state": {"method": "r²SCAN+rVV10", "program": "our DFT code", "energy_above_hull_meV_per_atom": 0, "magnetic_order": "none"}, "notes_on_the_results": {"notes": ["VASP then ran HSE06 on three of the defect's structures and on the perfect cell, with the atoms held. Those are the states that were stable in r²SCAN or might become so, and the hybrid hasn't tested any other charge. The valence-band top is the perfect cell's highest level, moved by HSE06's own step from its k-point to the true top, and the gap of 1.6 eV is HSE06's by our DFT code. These values leave out spin–orbit coupling, which narrows the ground state's gap by 0.06 eV. The step from the perfect cell's highest filled level to the valence-band top is 0.16 eV, by two HSE06 runs in our DFT code on r²SCAN+rVV10's structures: the perfect supercell at its one k-point, and the crystal's own cell on a k-mesh. Having only one k-point shifts that level, usually downwards through the exact exchange, and counting the step from it cancels that error.", "As the Fermi level rises through the gap, the defect's charge goes from 0 to −1. (0/−1) isn't settled: at a charge of 0, the study in r²SCAN, with self-interaction taken out, traps its hole, and the hybrid binds it less than that study does, and by under 0.6 eV if at all, on a structure from that study. It isn't known whether the defect can turn positive.", "Counting from the valence-band top, the study from r²SCAN+rVV10's energies, in the same gap, has (0/−1) at 0.67 eV. That study's energy at a charge of 0 isn't plain r²SCAN's, whose self-interaction tends to spread a carrier. The trapped hole's energy is taken from its orbital, as calculated in the same structure without that carrier.", "At a charge of −1, it has 2 P at 2.34 Å, where Hg had 2 P at 2.38 Å.", "With self-interaction taken out, the study in r²SCAN traps a hole 0.67 eV from the valence-band top, at a charge of 0. Methods can differ by half an eV or more on such a carrier, even on one structure.", "These further numbers aren't settled. A state at a charge of 0 isn't counted, since a carrier is bound less than in r²SCAN with its self-interaction taken out. If it is counted, then by HSE06's own states, at 0 and −1, (0/−1) lies 0.29 eV above the valence-band top.", "No starting structure put a second hole into the first one's distortion, so a state with two may lie lower than any here, which would deepen its level or add one."]}, "run_times": {"this_property": ["Our DFT code, r²SCAN single point, 2 runs (7 atoms): 5 s (50 k-points) and 8 s (256 k-points) on 4 vCPUs (AMD EPYC).", "Our DFT code, r²SCAN single point with band energies, 4 runs (7 atoms, 50 k-points): from 6 s (bands at 19 k-points) to 8 s (bands at 56 k-points) on 4 vCPUs (AMD EPYC), summing to 28 s.", "Our DFT code, HSE06 single point with band energies (7 atoms, 108 k-points, bands at 3 k-points): 36 s on 16 vCPUs (Intel Xeon).", "Our DFT code, r²SCAN single point with band energies (7 atoms, 108 k-points, bands at 4 k-points): 7 s on 4 vCPUs (Intel Xeon).", "Our DFT code, r²SCAN DFPT Γ-point phonons, permittivity and Born charges with their ground state (7 atoms, 108 k-points, further k-points of its own for the field's response): 50 s on 16 vCPUs (Intel Xeon).", "pydefect, finite-size charge corrections, 10 runs: 2 to 4 s each on 4 vCPUs, summing to 28 s.", "Our DFT code, HSE06 single point of the perfect supercell for the step to the valence-band top (56 atoms, 1 k-point): 33 s on 16 vCPUs (Intel Xeon).", "Our DFT code, HSE06 single point with band edges for the step to the valence-band top (7 atoms, 108 k-points): 53 s on 16 vCPUs (Intel Xeon).", "Its runs, timed or not, include those on the perfect crystal, and the semilocal search for the defect's structures."]}}